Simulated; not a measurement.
{"material": "A free film of cubic (fluorite, Fm-3m) CeO2 with (111) faces, 5 layers of cations thick, at its crystal's own lattice, with 1 × (3 O replaced by 2 N) on each face of the cell", "series": ["A free film of cubic (fluorite, Fm-3m) CeO2 with (111) faces, 5 layers of cations thick, at its crystal's own lattice, with both faces ended alike. What changes is the ending."], "method": "Plane-wave PAW DFT in VASP 6.6.1, with static nuclei and a 600 eV cutoff, on a neutral periodic film of Ce20O34N4 with 14 Å of vacuum and a dipole correction. It was cut from the crystal's r²SCAN+rVV10 structure (indexed on a cell of 5.427, 5.427 and 5.427 Å at 90.0°, 90.0° and 90.0°), with a face of 7.675 × 7.675 Å at 60.0°. Energies are on a 1×2 k-mesh that is shifted off Γ. Levels are on a 2×2 one with Γ, which can miss a band's edge, and so are HSE06's energies, as differences from r²SCAN+rVV10's. One-shot HSE06 is HSE06's energy and levels on r²SCAN+rVV10's orbitals, without self-consistency. There is no vibrational energy, substrate or electrode. The learned potential PET-MAD, with an electrostatic term of ours, relaxed 728 arrangements of a face on 1 cut of the crystal, with the inside held, and then 48 whole films. With its steps, r²SCAN+rVV10 relaxed 6 structures, and this is the lowest that keeps the phase. The others ended +0.06, +0.06, +0.13, +0.17 and +0.20 eV from it. No larger cell was searched, and no other phase unless the film fell into it. Every atom was free, with no symmetry. The other functionals' values are single points on that structure and on its crystal's. By our own marks, a film keeps its phase if at most a twentieth of its middle layers' bonds break, as few are new, and as vectors they lie within 0.35 Å of the crystal's on average. A bond that moves by over 1.2 Å counts as broken.", "known_errors": ["We have no measured energy for this sort of ending.", "The crystals' ionisation energies in HSE06, one-shot or self-consistent, against 9 from photoemission on oxides and GaN: 7% off on average (our mark is 10%), and 3 are too large in size; the changes between them are 71% off (mark 50%), and 24 of 27 go the right way. This missed our marks.", "A search with twice the effort, from another seed, found a lower form, by over 0.02 J/m², in 3 of 34 films with an ending or moved ions that keep their phase. The largest gain was 0.09 J/m², or 8% of their mean surface energy.", "The records give the forms so found, but a film with no such start may have missed as much.", "In PBEsol, Quantum ESPRESSO's energies for each area differ from VASP's by 1.1% on average, in 82 of our bare films.", "On average over the 20 of our bare CeO2 films that had both, one-shot HSE06 differs from self-consistent HSE06 by 1.1% in the energy for each area, -0.05 eV (-0.7%) in the ionisation energy and +1.02 eV (+32.1%) in the gap."], "thickness_at_the_crystal's_density_nm": 1.57, "r²SCAN+rVV10_phase": "Of the 64 bonds that its middle has as cut, it has broken 0, and it has made 0 new. As vectors they lie 0.03 Å from the crystal's. The coordination there is 8.0. So it keeps its phase.", "energies": {"about": "The film's energy over that of its crystal and the gases, for the area of its two faces, so it's their mean. The cell takes up 4 NH3 and gives off 6 H2O, as free molecules at 0 K.", "surface_energy_J_per_m2": {"r²SCAN+rVV10": 2.869, "r²SCAN": 2.625, "PBEsol": 2.441, "LDA": 2.748, "one-shot HSE06": 2.424, "spread_as_percent_of_the_main_value": 16}, "the_compound's_usual_phase": "cubic (fluorite, Fm-3m)", "the_film's_energy_over_that_phase's_crystal_and_the_gases_meV_per_cation": {"r²SCAN+rVV10": 913.3, "r²SCAN": 835.6, "PBEsol": 777.1, "LDA": 874.8, "one-shot HSE06": 771.6}, "coverage": "1.96 × (3 O replaced by 2 N) per nm²", "energy_of_the_change_from_the_bare_film_eV": {"for": "each (3 O replaced by 2 N)", "r²SCAN+rVV10": 5.774, "r²SCAN": 5.673, "PBEsol": 5.139, "LDA": 5.503, "one-shot HSE06": 5.16, "methods_agree_on_the_sign": "yes"}}, "r²SCAN+rVV10_stress": {"about": "The film's stress beyond its crystal's, as the mean of its two faces. It's positive where a face would shrink, and x is along the cell's first axis.", "surface_stress_N_per_m": {"xx": 0.57, "yy": 0.57, "xy": -0.01}}, "levels_eV": {"the_top's_vacuum_over_the_bottom's": {"r²SCAN+rVV10": 0.0, "r²SCAN": 0.0, "PBEsol": 0.0, "LDA": 0.0}, "about_the_edges": "Against the vacuum beside each face. The film's own edges are its last filled and first empty levels, wherever in the film they lie. The crystal's edges are those of the bulk, placed by the mean potential at the middle layers' cations, so they leave out surface states and confinement.", "the_film's_own_edges": {"r²SCAN+rVV10": {"top": {"ionisation_energy": 5.3, "electron_affinity": 3.5}, "bottom": {"ionisation_energy": 5.3, "electron_affinity": 3.49}, "gap": 1.81}, "one-shot HSE06": {"top": {"ionisation_energy": 5.67, "electron_affinity": 1.77}, "bottom": {"ionisation_energy": 5.67, "electron_affinity": 1.76}, "gap": 3.9}}, "the_crystal's_edges": {"r²SCAN+rVV10": {"top": {"ionisation_energy": 5.72, "electron_affinity": 3.54}, "bottom": {"ionisation_energy": 5.72, "electron_affinity": 3.54}, "gap": 2.18}, "one-shot HSE06": {"top": {"ionisation_energy": 6.25, "electron_affinity": 1.81}, "bottom": {"ionisation_energy": 6.25, "electron_affinity": 1.81}, "gap": 4.44}}, "change_in_the_crystal's_ionisation_energy_from_the_bare_film_as_the_faces'_mean": {"r²SCAN+rVV10": -0.95, "one-shot HSE06": -0.96, "methods_agree_on_the_sign": "yes"}}, "r²SCAN+rVV10_structure": {"about": "Coordinations are Hoppe's effective ones, with their weighted bond lengths. An anion's charge is Bader's, with its hydrogens'. A face's anions are those down to 1.2 Å under its outer layer of cations.", "space_group_within_0.05_A": "C2/m", "its_cut_leaves_two_like_faces": true, "the_crystal": {"coordination": 8.0, "bond_A": 2.35, "bader_charge_e": 2.39, "anions": ["8 O on 4 cations at 2.35 Å, -1.19 e"]}, "layers_of_cations_from_the_top": {"coordination": [5.9, 7.9, 8.0, 7.9, 5.9], "bond_A": [2.284, 2.365, 2.35, 2.365, 2.284], "bader_charge_e": [2.25, 2.35, 2.39, 2.35, 2.25]}, "spacings_between_them_A": [3.065, 3.133, 3.133, 3.065], "their_changes_from_the_crystal's_percent": [-2.2, 0.0, 0.0, -2.2], "each_face's_anions_and_any_foreign_ones_inside": {"top": ["1 N on 4 cations at 2.23 Å, -1.34 e", "3 O on 3 cations at 2.32 Å, -1.21 e", "3 O on 4 cations at 2.39 Å, -1.23 e"], "bottom": ["1 N on 4 cations at 2.23 Å, -1.34 e", "3 O on 3 cations at 2.32 Å, -1.21 e", "3 O on 4 cations at 2.39 Å, -1.23 e"], "inside": ["2 N on 4 cations at 2.34 Å, -1.38 e"]}, "cell_A": [[7.675, 0.0, 0.0], [3.837, 6.646, 0.0], [0.0, 0.0, 28.1]], "fractional_positions": {"O": "0.4968 0.0014 0.7504; 0.0011 0.4971 0.7504; 0.0011 0.0014 0.7504; 0.6490 0.2012 0.7007; 0.6490 0.6494 0.7007; 0.2004 0.6496 0.7006; 0.3313 0.8367 0.6391; 0.3314 0.3315 0.6390; 0.8362 0.3316 0.6389; 0.4989 0.5003 0.5847; 0.9974 0.5051 0.5834; 0.9974 0.9969 0.5834; 0.5044 0.9975 0.5833; 0.6658 0.1679 0.5280; 0.6658 0.6657 0.5280; 0.1672 0.6661 0.5279; 0.1658 0.1668 0.5276; 0.8332 0.3330 0.4724; 0.8318 0.8338 0.4721; 0.3331 0.8342 0.4720; 0.3331 0.3320 0.4720; 0.4946 0.5024 0.4167; 0.0016 0.5029 0.4166; 0.0016 0.9948 0.4166; 0.5001 0.9995 0.4153; 0.1629 0.1682 0.3611; 0.6677 0.1684 0.3610; 0.6677 0.6632 0.3610; 0.7986 0.8504 0.2994; 0.3500 0.8504 0.2994; 0.3501 0.2987 0.2993; 0.9981 0.4986 0.2496; 0.9980 0.0028 0.2496; 0.5024 0.4985 0.2496", "Ce": "0.8328 0.8334 0.7236; 0.3208 0.8576 0.7196; 0.3208 0.3212 0.7196; 0.8572 0.3212 0.7195; 0.1643 0.6676 0.6125; 0.6670 0.1647 0.6121; 0.6670 0.6677 0.6121; 0.1665 0.1665 0.6093; 0.4982 0.5006 0.5006; 0.9995 0.5020 0.5000; 0.9995 0.9979 0.5000; 0.5008 0.9993 0.4994; 0.8326 0.3334 0.3907; 0.3320 0.8321 0.3879; 0.3320 0.3352 0.3879; 0.8347 0.8323 0.3875; 0.1419 0.1786 0.2805; 0.6782 0.6423 0.2804; 0.6783 0.1787 0.2804; 0.1662 0.6664 0.2763", "N": "0.1663 0.1666 0.6929; 0.8327 0.8334 0.6464; 0.1663 0.6664 0.3536; 0.8328 0.3333 0.3071"}}, "run_times": ["a crystal's r²SCAN+rVV10 relaxation in VASP, with steps from PET-MAD (12 atoms): 352 s on 16 vCPUs (AMD EPYC).", "a search of the faces with the learned potential PET-MAD, 5 runs (58 to 60 atoms): 250 to 542 s each on 16 vCPUs (AMD EPYC, Intel Xeon).", "a film's r²SCAN+rVV10 relaxation in VASP, with steps from PET-MAD, 9 runs (58 to 60 atoms): 476 to 2,530 s each on 16 vCPUs (AMD EPYC, Intel Xeon).", "relaxations with the learned potential PET-MAD, 3 runs (58 to 60 atoms): 36 to 51 s each on 8 vCPUs (AMD EPYC, Intel Xeon).", "a film's single points in VASP, in r²SCAN+rVV10, r²SCAN, PBEsol and the LDA, with Bader's charges by critic2, 2 runs (58 to 60 atoms): 1,662 to 1,842 s each on 16 vCPUs (Intel Xeon).", "a film's one-shot HSE06 single point in VASP, after one in r²SCAN+rVV10, 2 runs (58 to 60 atoms): 2,106 to 2,303 s each on 16 vCPUs (AMD EPYC, Intel Xeon).", "a crystal's single points in VASP, in r²SCAN+rVV10, r²SCAN, PBEsol and the LDA, with Bader's charges by critic2 (12 atoms): 293 s on 8 vCPUs (AMD EPYC).", "a crystal's one-shot HSE06 single point in VASP, after one in r²SCAN+rVV10, 2 runs (12 atoms): 158 to 284 s each on 8 vCPUs (AMD EPYC).", "a crystal's single points in VASP, in r²SCAN+rVV10, r²SCAN, PBEsol and the LDA, with Bader's charges by critic2 (12 atoms): 230 s on 16 vCPUs (AMD EPYC).", "a molecule's r²SCAN+rVV10 relaxation in VASP, and its single points in the other functionals, 2 runs (3 to 4 atoms): 344 to 457 s each on 16 vCPUs (AMD EPYC, Intel Xeon)."]}